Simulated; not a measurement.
{"formula": "KPb2Cl5", "space_group": "P2_1/c", "property": "the optical frequencies, with the atoms that move in each", "method": {"name": "lattice dynamics at Γ, starting from the crystal as relaxed in LDA", "program": "our DFT code", "run_in": "LDA", "as_run": ["Our DFT code calculated the vibrations at Γ by perturbation theory in LDA, for the relaxed crystal."], "in_general": "The harmonic frequencies at the zone centre of the primitive cell are calculated in the ground state's own method and magnetic order, for a metal or an insulator. They leave out the longitudinal shift, anharmonicity and the rest of the zone, so they can't show that a crystal is stable. Against 15 or more crystals' measurements, r²SCAN's and HSE06's highest frequency was typically 2 or 3% off, more if soft. Our DFT code gives the force constants, or VASP the forces on displaced atoms, from which our own scripts take them. The scripts impose the crystal's symmetry and the acoustic sum rule, and find the modes."}, "notes": ["Our DFT code calculated the vibrations at Γ by perturbation theory in LDA, for the relaxed crystal."], "structure": {"cell": {"a": 8.621, "b": 7.688, "c": 12.169, "beta": 89.95}, "sites": [["K", "4e", 0.0079, 0.0485, 0.3296], ["Pb", "4e", 0.2454, 0.5712, 0.4927], ["Pb", "4e", 0.5035, 0.0188, 0.3238], ["Cl", "4e", 0.0434, 0.1774, 0.0883], ["Cl", "4e", 0.2635, 0.6914, 0.7228], ["Cl", "4e", 0.273, 0.1604, 0.812], ["Cl", "4e", 0.2723, 0.5383, 0.9987], ["Cl", "4e", 0.456, 0.1676, 0.0984]], "relaxed_in": "LDA", "starting_structure": "a measured one from the Crystallography Open Database"}, "values": {"lowest_optical_vibration_at_Γ_in_cm⁻¹": 34, "highest_vibration_at_Γ_without_the_longitudinal_shift_in_cm⁻¹": 223}, "notes_on_the_results": {"notes": ["Optical vibrations at Γ in cm⁻¹, each with the element that has the largest share of its kinetic energy: 34 (92% Pb), 35 (78% Pb), 37 (82% Pb), 40 (83% Pb), 40 (61% Pb), 42 (83% Pb), 42 (90% Pb), 43 (87% Pb), 46 (90% Pb), 47 (74% Pb), 48 (50% Pb), 49 (80% Pb), 52 (75% Pb), 54 (86% Pb), 58 (44% Cl), 60 (59% Pb), 61 (72% Pb), 61 (78% Pb), 65 (71% Pb), 68 (54% Pb), 70 (58% Pb), 72 (75% Pb), 77 (54% Cl), 78 (39% K), 78 (38% Cl), 79 (59% Pb), 80 (88% Cl), 84 (59% K), 88 (61% Cl), 88 (71% Cl), 90 (73% Cl), 92 (49% Cl), 98 (84% Cl), 98 (68% K), 98 (54% K), 99 (67% Cl), 106 (49% K), 109 (74% Cl), 110 (61% Cl), 113 (45% Cl), 115 (76% Cl), 116 (52% Cl), 118 (50% Cl), 119 (49% K), 120 (81% Cl), 121 (77% Cl), 122 (88% Cl), 124 (84% Cl), 125 (71% Cl), 127 (53% K), 127 (69% Cl), 127 (68% Cl), 133 (81% Cl), 134 (47% Cl), 135 (86% Cl), 136 (74% Cl), 137 (94% Cl), 137 (73% Cl), 139 (91% Cl), 140 (89% Cl), 142 (83% Cl), 144 (94% Cl), 145 (95% Cl), 147 (92% Cl), 148 (95% Cl), 151 (91% Cl), 153 (94% Cl), 154 (96% Cl), 158 (91% Cl), 159 (95% Cl), 162 (94% Cl), 164 (95% Cl), 164 (86% Cl), 165 (98% Cl), 166 (94% Cl), 168 (92% Cl), 172 (97% Cl), 172 (94% Cl), 173 (94% Cl), 176 (93% Cl), 181 (95% Cl), 183 (91% Cl), 185 (94% Cl), 185 (96% Cl), 195 (95% Cl), 202 (95% Cl), 202 (95% Cl), 203 (98% Cl), 210 (96% Cl), 215 (97% Cl), 218 (94% Cl), 221 (97% Cl), 223 (99% Cl). In a polar crystal these are the transverse frequencies.", "Each element's frequency in cm⁻¹, if one of its atoms moved in every primitive cell, all in step, with the other atoms held, as a root mean square over sites and directions: K 107, Pb 73 and Cl 148. The root mean square of all the frequencies at Γ, with the three acoustic ones as zero, is 128 cm⁻¹."]}, "run_times": {"this_calculation": ["Our DFT code, LDA DFPT Γ-point phonons with their ground state (32 atoms, 18 k-points): 17 min on 16 vCPUs (AMD EPYC)."]}}